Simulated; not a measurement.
{"formula": "LaAlO3", "space_group": "C2/c", "property": "relaxed structure and formation energy", "method": {"name": "r²SCAN", "program": "dft", "known_error": "On oxides and halides in our tests, it missed measured formation enthalpies by 0.07 eV per atom and volumes by 1% on average. Its competing phases and elements may have used any of our builds. Put on one zero, their energies agreed within 0.13 meV per atom in nine of ten, but about one magnetic run in fifty ended in another state."}, "notes": ["A learned potential took the relaxation's first steps, and DFT finished it. No distortion of lower symmetry was looked for, except any that an order of spins or orbitals brings, so the crystal may be unstable against one.", "The hull is built from a list of measured and predicted phases of these elements, in the same method. Most of those were relaxed by a learned potential and then loosely by DFT, which in a few left the potential's cell as it was.", "A label such as La1 counts that element's sites, in the structure's order.", "The formation energy is relative to double hcp La, fcc Al and O₂ molecules.", "The gap in r²SCAN is typically 20 to 30% too narrow, by our tests."], "structure": {"cell": {"a": 10.322, "b": 9.923, "c": 5.814, "beta": 104.21}, "sites": [["La", "4e", 0, 0.0984, 0.25], ["La", "4e", 0, 0.6756, 0.25], ["Al", "8f", 0.2078, 0.4101, 0.2604], ["O", "8f", 0.1184, 0.1124, 0.6588], ["O", "8f", 0.1232, 0.266, 0.1358], ["O", "8f", 0.1551, 0.4726, 0.5145]], "relaxed_in": "r²SCAN", "before_relaxation": {"source": "a calculated one from the Alexandria database", "space_group": "C2/c", "cell": {"a": 10.424, "b": 9.959, "c": 5.858, "beta": 104.53}, "sites": [["La", "4e", 0, 0.0995, 0.25], ["La", "4e", 0, 0.6764, 0.25], ["Al", "8f", 0.2076, 0.4102, 0.2595], ["O", "8f", 0.1181, 0.1117, 0.6571], ["O", "8f", 0.122, 0.2657, 0.1338], ["O", "8f", 0.1544, 0.4723, 0.5131]]}}, "values": {"formation_energy_eV_per_atom": -3.478, "energy_above_hull_meV_per_atom": 139, "cohesive_energy_eV_per_atom": 6.69, "band_gap_eV": 5.22, "gap_is_direct": false, "least_direct_gap_eV": 5.28, "density_g_per_cm3": 4.92, "volume_Å3_per_atom": 14.43, "magnetic_order": "none", "dimensions_of_bonding": 3, "is_polar": false, "nearest_neighbours_Å": {"Al–O": 1.74, "La–O": 2.29}, "neighbours": {"La1": "6 O (2 at 2.29, 2 at 2.40 and 2 at 2.54 Å) [LaO₆ octahedron, uneven bonds, angles 69 to 102°]", "La2": "8 O at 2.36 to 2.79 Å", "Al": "4 O at 1.74 to 1.82 Å [AlO₄ tetrahedron, angles 100 to 114°]", "O1": "1 Al at 1.75 Å and 3 La (1 at 2.40, 1 at 2.54 and 1 at 2.55 Å)", "O2": "1 Al at 1.74 Å and 2 La at 2.29 and 2.36 Å", "O3": "2 Al at 1.81 and 1.82 Å (140° apart) and 2 La at 2.77 and 2.79 Å"}, "shortest_distances_of_other_pairs_Å": {"La–Al": 3.32, "Al–Al": 3.41, "La–La": 3.5}, "lowest_mixture_of_other_formulas": [{"formula": "La4Al2O9", "space_group": "P2_1/c", "share_of_atoms": 0.75, "formation_energy_eV_per_atom": -3.627, "structure_is_from": "the Materials Project"}, {"formula": "Al2O3", "space_group": "R-3c", "share_of_atoms": 0.25, "formation_energy_eV_per_atom": -3.308, "structure_is_from": "the Materials Project"}], "energy_above_that_mixture_meV_per_atom": 69}, "measured": ["Measured on LaAlO3 (perovskite, R-3c): band gap 5.6 eV.", "Measured on LaAlO3 (R-3c): band gap 5.6 eV (single crystal, optical measurement).", "Measured on LaAlO3 (amorphous): band gap 5.6 eV.", "Measured on LaAlO3 (perovskite, R-3c): density 6.532 g/cm³ (from unit-cell volume).", "Measured on LaAlO3 (pseudocubic perovskite, R-3c): density 6.51 g/cm³ (single crystal, 298 K).", "Measured on LaAlO3 (perovskite, R-3c): formation enthalpy -1801.6 kJ/mol (298 K).", "Measured on LaAlO3 (perovskite, R-3c): formation enthalpy -1801.6 kJ/mol, or -3.7345 eV/atom (298 K).", "Measured on LaAlO3 (Pm-3m): volume 11.08 Å³/atom (diffraction).", "Measured on LaAlO3 (Pm-3m): volume 11.11 Å³/atom (diffraction)."], "notes_on_the_results": {"notes": ["Through its 6 O, La1 shares edges with 5 La, and corners with 6 Al. Through its 8 O, La2 shares edges with 5 La and 4 Al, and corners with 4 Al. Through its 4 O, Al shares edges with 2 La, and corners with 5 La and 2 Al (Al–O–Al 140°).", "The crystal lies 139 meV per atom above another structure of this formula, a measured one (COD 1521190) in space group R-3c. That structure has a formation energy of −3.617 eV per atom and 10.9 Å³ per atom, and is listed with 10 atoms in its primitive cell. On its own mesh of k-points, that structure's gap is 4.4 eV in r²SCAN.", "No moments survive from a start with parallel spins.", "The band gap is indirect, from a point near k = (0.57, 0.1, −0.07) to Γ. The least direct gap lies at Γ. Here k is in the reciprocal axes of the conventional cell."]}, "run_times": {"relaxation_and_ground_state": ["The learned potential PET-MAD, first guess at the structure, which DFT may not use (20 atoms): 13 s on 4 vCPUs (AMD EPYC).", "r²SCAN single point (20 atoms, 36 k-points, spin-polarised): 15 s on 4 vCPUs (AMD EPYC).", "r²SCAN single point (20 atoms, 144 k-points): 7 s on 16 vCPUs (AMD EPYC).", "r²SCAN relaxation (20 atoms, 36 k-points, 5 steps): 6 s on 16 vCPUs (AMD EPYC).", "r²SCAN single point with band energies, 2 runs (20 atoms, 36 k-points): 9 s (bands at 91 k-points) and 10 s (bands at 57 k-points) on 16 vCPUs (AMD EPYC).", "r²SCAN single point with band energies (20 atoms, 36 k-points, bands at 17 k-points): 18 s on 4 vCPUs (AMD EPYC).", "Together these used 12 vCPU-minutes."]}}